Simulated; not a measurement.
{"formula": "Ca2AuZn", "space_group": "P2_1/m", "property": "plasma frequency and Fermi velocity", "method": {"name": "r²SCAN", "program": "The DFT code and BoltzTraP2 26.3.1", "known_error": "In our tests on 28 metals, its plasma frequencies missed the measured ones by 13% in the median and were mostly too high, most of all in the magnets Fe and FeSn, at 1.7 and 2.6 times the measured."}, "notes": ["BoltzTraP2 interpolated the bands from 2072 irreducible k-points. The sums over the Fermi surface are at 300 K, without spin–orbit coupling. The plasma frequency is Drude's, unscreened. All electrons are taken to have one mean free path λ, which isn't calculated. Correlations that make electrons heavier are left out."], "values": {"plasma_frequency_eV": 4.52, "rms_fermi_velocity_1e5_m_per_s": 5.53, "resistivity_times_mean_free_path_1e-16_ohm_m2": 14.5, "lowest_plasma_frequency_eV": 3.47, "highest_plasma_frequency_eV": 5.61, "resistivity_times_mean_free_path_along_best_axis_1e-16_ohm_m2": 9.96, "resistivity_times_mean_free_path_along_worst_axis_1e-16_ohm_m2": 21.7}, "structure": {"cell": {"a": 5.927, "b": 4.43, "c": 8.372, "beta": 110.89}, "sites": [["Ca", "2e", 0.2067, 0.25, 0.4308], ["Ca", "2e", 0.2178, 0.25, 0.9251], ["Au", "2e", 0.6288, 0.25, 0.2839], ["Zn", "2e", 0.6376, 0.25, 0.7818]], "relaxed_in": "r²SCAN", "starting_structure": "a calculated one from the Alexandria database"}, "ground_state": {"method": "r²SCAN", "program": "dft", "energy_above_hull_meV_per_atom": 21, "magnetic_order": "none"}, "notes_on_the_results": {"notes": ["The plasma frequency is 5.61 eV along b, 4.22 at 3° from c and 3.47 at 3° from the normal to the bc plane, with a root mean square of 4.52. On their own k-mesh, these sums have 0.66 states per eV and atom at the Fermi level.", "The resistivity times λ is 9.96 × 10⁻¹⁶ Ω m² along b, 16.6 at 5° from c and 21.7 at 5° from the normal to the bc plane, with a harmonic mean of 14.5."]}, "run_times": {"this_property": ["r²SCAN single point with band energies, 8 runs (8 atoms, 240 k-points): from 12 s (bands at 110 k-points) to 24 s (bands at 1,036 k-points) on 16 vCPUs (AMD EPYC), summing to 2.4 min.", "BoltzTraP2, band interpolation and Boltzmann transport, 4 runs (8 atoms, 6 bands): from 5 s (110 irreducible k-points) to 24 s (2,072 irreducible k-points) on 4 vCPUs (AMD EPYC), summing to 45 s.", "Together these used 42 vCPU-minutes."]}}